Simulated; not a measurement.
{"formula": "ZrRh7", "space_group": "Fm-3m", "property": "optical response and colour of a metal", "method": {"name": "r²SCAN", "program": "dft", "known_error": "In our tests on 21 metals, its reflectance near 633 nm missed the measured one by 4 percentage points in the median, but by 19 to 28 in copper, TiN and AuAl₂, and in an earlier test by 38 in VN."}, "notes": ["The spectrum is that of independent particles, without local fields or spin–orbit coupling. The free electrons' damping isn't calculated, but taken as 0.1 eV. The transitions between bands are smeared by 0.1 eV, and their lifetimes, which would smooth peaks and dips, are left out.", "A reflectance is a flat surface's at normal incidence, and the colour is that of its mirror reflection in daylight. They and ε are means over polarisations. The film is free-standing and has that mean ε, and the sunlight is AM1.5G. The sphere is far smaller than the wavelength, and a value for a range is a mean over photon energy.", "The lowest plasmon is taken as the first energy at which ε₁ rises through zero with an ε₂ under 2, or under 5 if that zero is sharp. The strongest peak of energy loss can lie far higher. Over 8 eV ε₁ often grazes zero, so the plasmon can be many eV wide, and another zero could have counted. Its energy hasn't been tested against measurement."], "structure": {"cell": {"a": 7.726}, "sites": [["Zr", "4a", 0, 0, 0], ["Rh", "4b", 0.5, 0.5, 0.5], ["Rh", "24d", 0, 0.25, 0.25]], "relaxed_in": "r²SCAN", "starting_structure": "a calculated one from the Alexandria database"}, "values": {"unscreened_plasma_energy_of_free_electrons_eV": 6.88, "lowest_plasmon_eV": 9.67, "interband_onset_eV": null, "reflectance_percent": {"450 nm": 65, "550 nm": 73, "633 nm": 77, "650 nm": 78}, "permittivity_at_633_nm": {"ε1": -23, "ε2": 23}, "interband_ε2": {"0.5 eV": 160, "0.75 eV": 100, "1 eV": 70, "1.25 eV": 47, "1.5 eV": 41, "2 eV": 22, "3 eV": 17, "5 eV": 9.2}, "plasmonic_quality_−ε1/ε2_at_633_nm": 1.0, "colour_CIELAB": {"L*": 88, "a*": 0, "b*": 6, "C*": 6}, "sunlight_absorbed_by_an_opaque_piece_percent": 23, "daylight_through_a_10_nm_film_percent": 16, "absorption_of_a_small_sphere_in_water_um2_per_um3": {"400 to 700 nm": 11, "700 to 1350 nm": 1.9}, "mean_interband_ε2_from_800_to_2500_nm": 77}, "ground_state": {"method": "r²SCAN", "program": "dft", "energy_above_hull_meV_per_atom": 4, "magnetic_order": "none"}, "notes_on_the_results": {"notes": ["With the transitions between bands, the lowest plasmon lies at 9.67 eV, where the mean ε₁ rises through zero and ε₂, with the free electrons' part, is 1.2.", "The mean ε₂ of the transitions between bands is already over 1 at 0.3 eV, the lowest energy that is looked at, so no onset is given. A clear window, in which it stays under 1 just above the plasmon, is looked for only where the plasmon lies under 5 eV.", "The absorption of a small sphere of it in water has no strong, clear peak between 0.5 and 5 eV, but rises to 56 μm² per μm³ by 5 eV. The sphere's plasmon needs ε₁ near −3.5 and a small ε₂."]}, "run_times": {"this_property": ["r²SCAN single point with independent-particle optics (8 atoms, 8×8×8 k-mesh, 144 bands, k·p interpolation between the k-points): 48 s on 4 vCPUs (AMD EPYC)."]}}